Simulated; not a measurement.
{"material": "amorphous SiO₂/largely crystalline HfO₂ with an oxide layer of 75% V and 25% Be", "family": "dipole layers between amorphous silica and largely crystalline hafnia", "design": {"dopant": "Be", "codopant": "V", "share": 75}, "added_cations_1e14_per_cm2": {"Be": 1.81, "V": 5.44}, "method": "Learned potentials made this structure. NEP89 quenched the two films, and PET-MAD relaxed them, and then, with every mass set to 25 u, melted the middle of the stack at 5000 K, held it at 3200 K for 4.5 ps, cooled it to 1400 K in 9 ps and then to 100 K, and relaxed it. r²SCAN at 500 eV (PAW, Γ point, dipole correction) then relaxed it for up to 12 steps, towards 0.12 eV/Å. Atoms tagged 0 stayed where the potentials put them, and those tagged 2 moved as one body. The undoped stacks' and crystalline oxides' values were calculated beforehand in the DFT code, with the same PAW files. A threshold shift is the vacuum step of a blank, which is the same stack with a layer of HfO₂, less this stack's.", "check_against_measurements": "This method missed its check: for six elements, differences between mean shifts were 0.32 V off, where 0.25 was allowed and predicting no change gives 0.44. That supports a large change's direction, and not its size. The other quantities are unchecked. No measured shift was compared for Be. No measured shift was compared for V.", "limits": "There is no silicon channel, gate metal or fixed charge, and the layer was put at the interface by hand. The potentials have no explicit long-range electrostatics. PET-MAD's energies favour large dipoles more than r²SCAN's do, so it probably exaggerates differences between layers. The slab's free faces can set its gap. The melt's height is fixed by an assumed volume for each oxide, which the added thickness mostly repeats.", "note": "This is one small glass. Its step scatters from glass to glass by 0.6 to 1.2 V, depending on the layer, so only the mean of many is a prediction. A state's shares are as the DFT code divides it among the atoms, and another division would give other shares.", "zero_of_the_shifts": "The blank only adds HfO₂ to HfO₂, which should shift nothing, yet its vacuum step lies 0.26 ± 0.05 V from that of the stack with no layer, for an unknown cause. So the zero of these shifts is unsure by about that much, and those from the blank were mostly more negative than the measured ones.", "threshold_shift_of_all_cells_V": {"mean": 0.0, "standard_error": 0.072, "cells": 127, "mean_from_the_stack_with_no_layer": 0.265}, "r2SCAN": {"vacuum_step_hafnia_less_silica_eV": -0.492, "slab_gap_eV": 1.629, "highest_filled_state_shares": {"Si": 0.0, "O": 0.95, "Hf": 0.04, "V": 0.0, "Be": 0.0}, "lowest_empty_state_shares": {"Si": 0.01, "O": 0.26, "Hf": 0.0, "V": 0.72, "Be": 0.0}, "threshold_shift_V": -1.373, "largest_force_left_eV_per_angstrom": 0.119, "dopants": {"Be": {"effective_coordination_number": 2.94, "oxygen_bond_angstrom": 1.549, "share_of_its_oxygens_on_Si": 0.17, "share_of_its_oxygens_on_Hf": 0.17}, "V": {"effective_coordination_number": 3.75, "oxygen_bond_angstrom": 1.711, "share_of_its_oxygens_on_Si": 0.33, "share_of_its_oxygens_on_Hf": 0.24}}, "Si_O_Si_bridges": 44, "oxygens_on_one_Si": 8, "O_O_bonds": 0}, "structure_from_the_learned_potentials": {"cell_angstrom": [10.5, 10.5, 29.0], "elements": "Si O O O O Si O Si O O O O O O O O Si O O O O Si Si O Si Si Si Si O O O O O O O O O Si O O O Si Si O O O Si O Si Si Si Si O O Si O O O O O O O Si Si O O Si Si O Si O O O O O O O Hf O O O O O O Hf Hf Hf Hf Hf Hf Hf O O Hf Hf Hf Hf Hf Hf Hf Hf Hf Hf O O O O O Hf O O O Hf O O Hf O O O O O O O O O O O O O Hf O O Hf O O O O O Hf O O O O O O V V O O V O O O Be O O O O V O O O O O O V Be O V", "tags": "0000011001100101111111111000100010000001101111100111010010010100111111102211121211121211122221211111122122122111212211122212221222112222111221121111111111111111111111111", "positions_angstrom": [[9.438, 1.567, 7.156], [3.667, 6.087, 7.316], [10.252, 8.343, 5.536], [7.912, 2.169, 7.309], [0.241, 3.894, 8.437], [0.705, 8.382, 11.697], [2.044, 1.977, 12.653], [0.986, 3.529, 7.064], [6.335, 0.138, 7.071], [7.318, 4.975, 10.354], [4.107, 0.205, 10.634], [3.45, 8.221, 8.839], [4.907, 9.695, 5.179], [1.517, 2.35, 10.135], [9.073, 8.654, 8.035], [8.325, 5.33, 12.788], [1.971, 5.826, 11.297], [5.909, 1.672, 11.706], [1.414, 5.813, 9.776], [1.565, 0.496, 15.102], [2.086, 9.256, 11.715], [6.695, 6.477, 10.257], [7.323, 1.616, 12.407], [1.107, 6.881, 12.158], [10.472, 5.139, 9.393], [6.342, 1.71, 7.426], [2.511, 9.424, 8.249], [1.383, 8.343, 5.739], [10.115, 9.066, 12.672], [2.467, 2.821, 7.186], [5.47, 8.047, 7.119], [5.261, 2.635, 6.61], [8.177, 2.881, 11.849], [9.355, 0.16, 6.376], [1.267, 4.969, 6.39], [10.402, 2.577, 6.3], [9.43, 6.233, 8.776], [3.481, 10.419, 5.591], [10.253, 1.352, 8.55], [1.719, 10.333, 9.293], [5.497, 6.486, 9.183], [2.72, 5.62, 6.069], [2.41, 2.869, 11.368], [9.852, 4.578, 10.783], [5.755, 1.752, 9.009], [6.143, 6.776, 11.735], [8.486, 0.882, 14.883], [7.583, 8.795, 5.79], [6.082, 9.27, 6.255], [4.947, 1.616, 10.419], [3.579, 9.876, 11.941], [9.22, 7.74, 9.317], [2.229, 6.995, 5.305], [10.453, 0.595, 11.123], [9.071, 9.065, 6.447], [2.196, 9.582, 5.02], [9.719, 0.928, 13.794], [1.453, 8.596, 7.345], [3.56, 4.339, 5.403], [7.784, 7.658, 10.053], [3.37, 10.364, 7.231], [10.44, 8.25, 10.252], [4.518, 7.212, 8.128], [3.714, 2.834, 6.089], [8.056, 0.225, 11.977], [7.586, 4.683, 15.442], [9.621, 0.086, 12.402], [8.393, 4.412, 11.444], [2.018, 4.348, 11.875], [0.718, 1.01, 9.774], [3.912, 2.836, 10.735], [3.457, 1.497, 5.16], [0.268, 9.693, 21.953], [3.773, 1.92, 22.161], [0.214, 6.112, 18.073], [3.206, 9.104, 15.601], [5.432, 0.556, 20.046], [7.271, 0.447, 23.542], [5.649, 3.289, 20.11], [7.267, 9.693, 21.955], [3.674, 3.298, 18.396], [5.568, 5.819, 20.175], [1.99, 3.271, 20.335], [5.519, 6.854, 23.973], [7.296, 4.776, 19.851], [3.771, 0.446, 23.54], [9.165, 1.96, 18.629], [7.24, 10.032, 19.832], [2.049, 7.241, 18.691], [2.019, 8.284, 22.438], [9.02, 3.038, 22.457], [9.018, 4.412, 23.927], [2.021, 1.597, 23.977], [8.944, 7.368, 18.6], [5.52, 8.284, 22.437], [0.291, 9.904, 19.83], [1.999, 2.024, 18.716], [5.302, 1.955, 18.554], [5.502, 7.298, 18.644], [3.79, 4.683, 19.857], [3.724, 9.906, 19.829], [7.269, 5.704, 23.552], [3.769, 5.704, 23.551], [5.494, 8.55, 20.298], [9.019, 6.853, 23.973], [5.518, 9.658, 23.904], [9.054, 5.841, 20.051], [2.018, 4.412, 23.926], [5.521, 3.036, 22.458], [5.098, 7.3, 16.445], [8.683, 1.972, 16.147], [2.01, 0.576, 20.138], [0.269, 5.703, 23.55], [4.557, 8.593, 12.212], [3.768, 4.444, 21.972], [0.27, 0.447, 23.541], [9.06, 0.555, 20.071], [7.23, 8.69, 18.363], [9.012, 8.567, 20.286], [0.269, 4.445, 21.971], [5.519, 4.412, 23.926], [7.27, 4.446, 21.971], [2.024, 8.535, 20.337], [0.27, 1.922, 22.162], [9.022, 9.656, 23.906], [2.018, 6.853, 23.971], [2.209, 6.815, 16.584], [3.77, 7.168, 22.156], [0.269, 7.167, 22.154], [9.02, 8.283, 22.438], [0.325, 3.294, 18.336], [8.997, 3.268, 20.258], [2.022, 3.036, 22.457], [9.021, 1.596, 23.979], [7.269, 7.167, 22.155], [7.272, 1.922, 22.163], [0.32, 0.811, 18.258], [7.245, 1.147, 18.418], [0.24, 4.69, 19.779], [5.523, 1.596, 23.98], [2.021, 9.659, 23.906], [1.946, 5.775, 20.078], [0.35, 8.536, 18.387], [3.765, 9.692, 21.953], [0.035, 5.77, 15.076], [2.727, 1.323, 14.165], [0.276, 6.944, 16.099], [5.898, 2.701, 16.558], [3.822, 6.086, 18.465], [7.43, 3.263, 16.411], [5.68, 5.611, 13.746], [7.85, 3.694, 18.004], [9.087, 7.56, 16.538], [8.282, 8.428, 15.519], [0.708, 8.343, 15.191], [3.699, 8.545, 18.383], [3.813, 0.181, 13.315], [8.204, 9.923, 15.391], [4.603, 6.918, 12.571], [3.482, 2.4, 15.054], [7.534, 7.415, 14.52], [7.262, 1.641, 14.042], [3.666, 0.808, 18.231], [3.627, 6.924, 14.036], [3.555, 6.285, 11.376], [3.604, 7.501, 15.737], [1.692, 9.501, 15.337], [7.223, 6.175, 18.337], [7.279, 5.83, 14.112]]}, "structure_after_r2SCAN": {"cell_angstrom": [10.5, 10.5, 29.0], "elements": "Si O O O O Si O Si O O O O O O O O Si O O O O Si Si O Si Si Si Si O O O O O O O O O Si O O O Si Si O O O Si O Si Si Si Si O O Si O O O O O O O Si Si O O Si Si O Si O O O O O O O Hf O O O O O O Hf Hf Hf Hf Hf Hf Hf O O Hf Hf Hf Hf Hf Hf Hf Hf Hf Hf O O O O O Hf O O O Hf O O Hf O O O O O O O O O O O O O Hf O O Hf O O O O O Hf O O O O O O V V O O V O O O Be O O O O V O O O O O O V Be O V", "tags": "0000011001100101111111111000100010000001101111100111010010010100111111102211121211121211122221211111122122122111212211122212221222112222111221121111111111111111111111111", "positions_angstrom": [[9.438, 1.567, 7.156], [3.667, 6.087, 7.316], [10.252, 8.343, 5.536], [7.912, 2.169, 7.309], [0.241, 3.894, 8.437], [0.728, 8.326, 11.682], [2.199, 1.871, 12.58], [0.986, 3.529, 7.064], [6.335, 0.138, 7.071], [7.308, 4.955, 10.332], [4.032, 0.26, 10.552], [3.45, 8.221, 8.839], [4.907, 9.695, 5.179], [1.583, 2.338, 10.091], [9.073, 8.654, 8.035], [8.247, 5.16, 12.83], [1.966, 5.768, 11.344], [5.918, 1.528, 11.684], [1.424, 5.776, 9.809], [1.846, 0.741, 15.224], [2.128, 9.15, 11.606], [6.684, 6.458, 10.278], [7.354, 1.534, 12.352], [1.082, 6.826, 12.175], [10.468, 5.135, 9.408], [6.342, 1.71, 7.426], [2.511, 9.424, 8.249], [1.383, 8.343, 5.739], [10.2, 9.049, 12.686], [2.467, 2.821, 7.186], [5.47, 8.047, 7.119], [5.261, 2.635, 6.61], [8.158, 2.792, 11.712], [9.355, 0.16, 6.376], [1.267, 4.969, 6.39], [10.402, 2.577, 6.3], [9.43, 6.233, 8.776], [3.481, 10.419, 5.591], [10.253, 1.352, 8.55], [1.698, 10.318, 9.273], [5.472, 6.5, 9.216], [2.72, 5.62, 6.069], [2.471, 2.844, 11.334], [9.829, 4.572, 10.786], [5.775, 1.759, 9.0], [6.222, 6.693, 11.804], [8.545, 0.841, 14.841], [7.583, 8.795, 5.79], [6.082, 9.27, 6.255], [4.958, 1.616, 10.4], [3.612, 9.789, 11.805], [9.199, 7.733, 9.318], [2.229, 6.995, 5.305], [10.506, 0.605, 11.124], [9.071, 9.065, 6.447], [2.196, 9.582, 5.02], [9.806, 0.898, 13.782], [1.453, 8.596, 7.345], [3.56, 4.339, 5.403], [7.758, 7.648, 10.042], [3.37, 10.364, 7.231], [10.414, 8.224, 10.263], [4.518, 7.212, 8.128], [3.714, 2.834, 6.089], [8.129, 0.156, 11.958], [7.566, 4.658, 15.474], [9.693, 0.058, 12.398], [8.364, 4.354, 11.427], [1.985, 4.274, 11.89], [0.739, 1.017, 9.763], [3.984, 2.883, 10.726], [3.457, 1.497, 5.16], [0.443, 9.586, 21.967], [3.947, 1.812, 22.175], [0.408, 6.074, 17.997], [3.432, 9.351, 15.838], [5.604, 0.462, 20.079], [7.446, 0.34, 23.556], [5.828, 3.2, 20.119], [7.442, 9.586, 21.969], [3.845, 3.192, 18.415], [5.733, 5.728, 20.193], [2.158, 3.171, 20.347], [5.694, 6.747, 23.987], [7.466, 4.693, 19.88], [3.945, 0.338, 23.554], [9.329, 1.864, 18.672], [7.416, 9.934, 19.856], [2.226, 7.145, 18.697], [2.194, 8.177, 22.452], [9.195, 2.93, 22.471], [9.193, 4.304, 23.94], [2.196, 1.49, 23.991], [9.11, 7.278, 18.595], [5.695, 8.177, 22.451], [0.462, 9.801, 19.846], [2.164, 1.918, 18.741], [5.475, 1.849, 18.597], [5.676, 7.207, 18.673], [3.964, 4.588, 19.863], [3.893, 9.81, 19.856], [7.444, 5.596, 23.566], [3.944, 5.597, 23.565], [5.67, 8.457, 20.31], [9.194, 6.746, 23.986], [5.693, 9.551, 23.918], [9.248, 5.742, 20.026], [2.192, 4.304, 23.94], [5.696, 2.928, 22.472], [5.306, 7.4, 16.473], [8.772, 1.937, 16.081], [2.173, 0.478, 20.157], [0.444, 5.596, 23.564], [4.679, 8.557, 11.806], [3.942, 4.336, 21.986], [0.445, 0.34, 23.554], [9.236, 0.464, 20.106], [7.402, 8.604, 18.382], [9.192, 8.465, 20.282], [0.443, 4.338, 21.985], [5.694, 4.305, 23.94], [7.445, 4.338, 21.985], [2.193, 8.43, 20.34], [0.445, 1.815, 22.176], [9.197, 9.549, 23.919], [2.193, 6.746, 23.985], [2.441, 6.928, 16.559], [3.945, 7.06, 22.17], [0.443, 7.06, 22.168], [9.195, 8.175, 22.452], [0.488, 3.207, 18.355], [9.165, 3.177, 20.275], [2.196, 2.929, 22.471], [9.195, 1.489, 23.993], [7.444, 7.059, 22.168], [7.446, 1.814, 22.177], [0.477, 0.715, 18.276], [7.424, 1.045, 18.445], [0.418, 4.58, 19.809], [5.697, 1.489, 23.994], [2.196, 9.551, 23.92], [2.113, 5.671, 20.066], [0.537, 8.461, 18.374], [3.94, 9.585, 21.966], [0.312, 6.055, 14.992], [2.982, 1.297, 14.07], [0.462, 7.121, 16.142], [6.043, 2.59, 16.606], [3.998, 5.982, 18.45], [7.546, 3.212, 16.438], [5.594, 5.658, 13.818], [8.001, 3.611, 18.024], [9.216, 7.58, 16.527], [8.343, 8.382, 15.517], [0.915, 8.616, 15.397], [3.877, 8.452, 18.403], [3.847, -0.053, 13.255], [8.25, 9.877, 15.334], [4.648, 6.983, 12.558], [3.946, 2.387, 14.69], [7.607, 7.346, 14.518], [7.328, 1.587, 13.983], [3.839, 0.706, 18.263], [3.82, 7.382, 14.02], [3.545, 6.206, 11.493], [3.813, 7.736, 15.828], [1.91, 9.753, 15.562], [7.392, 6.082, 18.349], [7.225, 5.777, 14.135]]}, "run_times": ["melt and quench of 2 cells with the learned potential PET-MAD, 64 runs (169 atoms): 3,076 to 5,686 s each on 4 vCPUs (AMD EPYC, Intel Xeon).", "r²SCAN relaxation, 127 runs (169 atoms): 107 to 1,197 s each on 16 vCPUs (AMD EPYC, Intel Xeon).", "HSE06 single point, 4 runs (169 atoms): 589 to 665 s each on 16 vCPUs (AMD EPYC)."]}